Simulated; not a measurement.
{"formula": "K6InS4", "space_group": "P6_3mc", "property": "electric field gradients and quadrupole couplings", "method": {"name": "r²SCAN+rVV10", "program": "dft", "known_error": "In our tests on 74 crystals, 83 quadrupole couplings of various elements lay typically 10% from the measured ones, and within 25% four times in five, though small ones can be far off."}, "notes": ["The gradients are for atoms at rest. Vzz is the tensor's principal value of largest size. A coupling is the size of eQVzz/h, for the isotope's tabulated quadrupole moment Q (Stone, IAEA, INDC(NDS)-0833, 2021). A site's number counts its element's sites in the structure's order.", "Spin–orbit coupling is left out, which can move the gradients at and beside In. In our tests it moved some heavy elements' by next to nothing, and Bi's in Bi₂Se₃ by over half."], "values": {"sites": {"K1": {"Vzz_1e21_V_per_m2": 1.61, "asymmetry": 0.02, "isotope": "39K", "quadrupole_coupling_size_MHz": 2.34, "highest_NQR_line_MHz": 1.17}, "K2": {"Vzz_1e21_V_per_m2": -1.21, "asymmetry": 0.35, "isotope": "39K", "quadrupole_coupling_size_MHz": 1.76, "highest_NQR_line_MHz": 0.896}, "In": {"Vzz_1e21_V_per_m2": 1.54, "asymmetry": 0.0, "Vzz_axis": "along c (towards a neighbouring S)", "isotope": "115In", "quadrupole_coupling_size_MHz": 28.8, "highest_NQR_line_MHz": 4.79}, "S1": {"Vzz_1e21_V_per_m2": 6.96, "asymmetry": 0.0, "isotope": "33S", "quadrupole_coupling_size_MHz": 11.7, "highest_NQR_line_MHz": 5.84}, "S2": {"Vzz_1e21_V_per_m2": 8.74, "asymmetry": 0.13, "isotope": "33S", "quadrupole_coupling_size_MHz": 14.7, "highest_NQR_line_MHz": 7.35}}}, "structure": {"cell": {"a": 10.219, "c": 7.49}, "sites": [["K", "6c", 0.136, 0.864, 0], ["K", "6c", 0.4716, 0.5284, 0.314], ["In", "2b", "1/3", "2/3", 0.7009], ["S", "2b", "1/3", "2/3", 0.0376], ["S", "6c", 0.1987, 0.8013, 0.5972]], "relaxed_in": "r²SCAN+rVV10", "starting_structure": "a calculated one from the Alexandria database"}, "ground_state": {"method": "r²SCAN+rVV10", "program": "dft", "energy_above_hull_meV_per_atom": 45, "magnetic_order": "none"}, "notes_on_the_results": {"notes": ["By Löwdin's projections, In's p orbital along the axis of Vzz holds 0.57 electrons, and the two across it 0.58 each on average. These counts move charge from anions to cations, so they compare only between sites with like neighbours, and to about 0.03 electron. In our tests an imbalance of under 0.2 electron followed the gradient poorly.", "At K1, K2, S1 and S2, a coarser mesh of k-points may change the gradient by up to a quarter, or by 0.04 × 10²¹ V/m² where it is small.", "The remaining notes are on the crystal's structure and ground state.", "The ground state's Fermi level lies about 1.1 eV above a gap of about 2.4 eV, with 2 electrons between them for every 22 atoms."]}, "run_times": {"this_property": ["r²SCAN+rVV10 single point with electric field gradients, 2 runs (22 atoms): 24 s (175 k-points) and 62 s (441 k-points) on 16 vCPUs (Intel Xeon).", "r²SCAN+rVV10 single point (22 atoms, 175 k-points): 50 s on 16 vCPUs (Intel Xeon).", "Together these used 36 vCPU-minutes."]}}